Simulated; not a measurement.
{"formula": "Zr3RhS", "space_group": "Cmcm", "property": "plasma frequency and Fermi velocity", "method": {"name": "r²SCAN", "program": "The DFT code and BoltzTraP2 26.3.1", "known_error": "In our tests on 28 metals, its plasma frequencies missed the measured ones by 13% in the median and were mostly too high, most of all in the magnets Fe and FeSn, at 1.7 and 2.6 times the measured."}, "notes": ["BoltzTraP2 interpolated the bands from 220 irreducible k-points. The sums over the Fermi surface are at 300 K, without spin–orbit coupling. The plasma frequency is Drude's, unscreened. All electrons are taken to have one mean free path λ, which isn't calculated. Correlations that make electrons heavier are left out."], "structure": {"cell": {"a": 3.503, "b": 11.843, "c": 9.451}, "sites": [["Zr", "4c", 0, 0.0738, 0.25], ["Zr", "8f", 0, 0.3509, 0.0736], ["Rh", "4c", 0, 0.7462, 0.25], ["S", "4a", 0, 0, 0]], "relaxed_in": "r²SCAN", "starting_structure": "a calculated one from the Open Quantum Materials Database"}, "values": {"plasma_frequency_eV": 3.12, "rms_fermi_velocity_1e5_m_per_s": 4.45, "resistivity_times_mean_free_path_1e-16_ohm_m2": 23.7, "lowest_plasma_frequency_eV": 2.12, "highest_plasma_frequency_eV": 4.0, "resistivity_times_mean_free_path_along_best_axis_1e-16_ohm_m2": 16.2, "resistivity_times_mean_free_path_along_worst_axis_1e-16_ohm_m2": 42.4}, "ground_state": {"method": "r²SCAN", "program": "dft", "energy_above_hull_meV_per_atom": 0, "magnetic_order": "none"}, "notes_on_the_results": {"notes": ["The plasma frequency is 4.00 eV along a, 2.95 along b and 2.12 along c, with a root mean square of 3.12. On their own k-mesh, these sums have 0.37 states per eV and atom at the Fermi level.", "The resistivity times λ is 16.2 × 10⁻¹⁶ Ω m² along a, 24.0 along b and 42.4 along c, with a harmonic mean of 23.7."]}, "run_times": {"this_property": ["r²SCAN single point with band energies, 3 runs (10 atoms, 288 k-points): from 14 s (bands at 88 k-points) to 19 s (bands at 320 k-points) on 16 vCPUs (AMD EPYC), summing to 49 s.", "BoltzTraP2, band interpolation and Boltzmann transport, 2 runs (10 atoms): 2 s (6 bands, 88 irreducible k-points) and 3 s (7 bands, 220 irreducible k-points) on 4 vCPUs (AMD EPYC).", "Together these used 13 vCPU-minutes."]}}